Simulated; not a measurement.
{"formula": "MnZrS3", "space_group": "P2_1/m", "property": "magnetocrystalline anisotropy and orbital moments", "method": {"name": "r²SCAN with spin–orbit coupling, in the projected form, by second variation", "program": "dft", "known_error": "On insulators with first-row d³ or high-spin d⁵ ions in our tests, it missed the measured anisotropy by up to 0.35 meV per magnetic atom. On eight of those in the DFT code, second variation missed by up to 0.13 meV, which was half of that crystal's measured value, and gave the wrong sign for one with a tiny anisotropy. r²SCAN has no unique form for spins that can tilt. On 60 random magnets with small cells, in the DFT code but with older PAW data and coarser k-meshes, the spin–orbit part in its multicollinear form, which we trust less, differed from the projected form's by a median of 21%, and had the other sign for 6. In the projected form, second variation came within 10% of self-consistent runs for 56 of the 58 of those that had both."}, "notes": ["These values belong to the calculated collinear order, which may well not be the real one, and another order would have others.", "In the calculated order, spins are opposed in all of the Mn–Mn pairs at 3.51 Å and in none at 3.61 Å. The real crystal's pattern can be another.", "The anisotropy is for 0 K, and includes the dipolar energy. We haven't tested the orbital moments against measurements.", "An element's sites are numbered as they come in the structure.", "The remaining notes are on the crystal's structure and ground state.", "r²SCAN can choose the wrong magnetic order, or give one to a crystal that really has none."], "caution": "Some of these results are doubtful; see the notes after them.", "values": {"anisotropy_constant_MJ_per_m3": 0.1, "anisotropy_energy_meV_per_magnetic_atom": 0.059, "easy_axis": "b", "hard_axis": "[1 0 0.63]", "direction_is_clear_of_the_known_error": false, "orbital_moments_μB": {"spins along b": {"Mn": 0.006}, "spins along [−0.58 0 1]": {"Mn": 0.006}}}, "structure": {"cell": {"a": 7.196, "b": 3.608, "c": 7.27, "beta": 95.43}, "sites": [["Mn", "2e", 0.1321, 0.25, 0.1737], ["Zr", "2e", 0.6193, 0.25, 0.2649], ["S", "2e", 0.1161, 0.25, 0.8229], ["S", "2e", 0.32, 0.25, 0.4756], ["S", "2e", 0.6209, 0.25, 0.8861]], "relaxed_in": "r²SCAN", "starting_structure": "a calculated one from the Alexandria database"}, "ground_state": {"method": "r²SCAN", "program": "dft", "energy_above_hull_meV_per_atom": 63, "magnetic_order": "antiferromagnetic"}, "notes_on_the_results": {"notes": ["Spin–orbit coupling is added to the collinear state by second variation. In r²SCAN the spin moments within atomic spheres are Mn ±4.23, S1 ±0.04, S3 ±0.04 μB. Without spin–orbit coupling, and on a rough k-mesh, the gap is about 0.9 eV.", "The easiest direction comes out as b. Spins along [−0.58 0 1] cost 0.059 meV per magnetic atom more, and along [1 0 0.63], the hardest, 0.116. The barrier between the first two is K = 0.100 MJ/m³. In our tests on insulators semilocal functionals have missed by as much as this K, so which direction is easiest is in some doubt.", "In meV per magnetic atom, the energy along [−0.58 0 1] less that along b is made of +0.013 from spin–orbit coupling in second variation and +0.046 from the dipolar fields between the atoms (without a sample's shape). Half the change in each element's spin–orbit energy is Mn +0.011, Zr +0.008, S −0.006. That splits what two elements cause together equally between them, and would add up to the first part if second order were exact.", "Orbital moments are means over a site's atoms, projected on orthogonalised (Löwdin) atomic orbitals, in second variation, and positive where parallel to the atom's spin.", "The dipolar part is summed over the spin density of the run without spin–orbit coupling. It leaves out each atom's field on itself, taking an atom to be all the points that lie nearest to it.", "In its projected form, r²SCAN sees the spin density only along the direction that is being tested, so a tilt of the spins away from that direction has no exchange field.", "The finest k-mesh has 384 points, with a smearing of 0.05 eV. The directions are compared by their free energies at that smearing. The PAW data and the cutoff, of 528 eV, are the defaults of the DFT code.", "The remaining notes are on the crystal's structure and ground state.", "Without a U, the gap in r²SCAN of a compound with moments on an open d shell can be several times too narrow."]}, "run_times": {"this_property": ["r²SCAN single point (20 atoms, 48 k-points, spin-polarised): 59 s on 4 vCPUs (Intel Xeon).", "NumPy and SciPy, dipolar sum over the spin density: 33 s on 4 vCPUs (Intel Xeon).", "r²SCAN single point with force-theorem magnetic anisotropy, continued from the converged state, 2 runs (20 atoms, 48 k-points, spin-polarised): 3.5 min and 9.7 min (384-point k-mesh for the non-self-consistent bands) on 4 vCPUs (Intel Xeon).", "Together these used 59 vCPU-minutes."]}}